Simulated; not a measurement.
{"formula": "NaSbS2", "space_group": "C2/c", "property": "the gap, split-off energies, and Rashba and valley splittings of an insulator", "method": {"name": "a study of the band edges with spin–orbit coupling, starting from the crystal as relaxed in r²SCAN", "program": "dft", "settings": {"functional": "r2SCAN"}, "run_in": "r²SCAN with spin–orbit coupling", "as_run": ["The DFT code calculated the crystal again in r²SCAN with spin–orbit coupling, self-consistently and with no atom moved."], "in_general": "The DFT code finds the band edges self-consistently with spin–orbit coupling, on the ground state's structure. A Rashba or other linear coefficient is half the slope at which the spins' branches part, from where time reversal joins them. In r²SCAN, split-off energies lie typically 5% under the measurements in Carrier and Wei (arXiv:cond-mat/0403409). One giant Rashba splitting matches Sakano's photoemission (arXiv:1205.3005). The gaps are too narrow. The DFT code gives the levels and spins. Our own scripts take their differences and slopes, and take the crystal field out of a split-off energy by Hopfield's model.", "caveats": ["It was published in P-1, but has C2/c within 0.1 Å."]}, "notes": ["The DFT code calculated the crystal again in r²SCAN with spin–orbit coupling, self-consistently and with no atom moved.", "The crystal has an inversion, which with time reversal keeps every level twofold, so no band's spins are split."], "structure": {"cell": {"a": 8.285, "b": 8.328, "c": 6.863, "beta": 124.58}, "sites": [["Na", "4e", 0, 0.1343, 0.25], ["Sb", "4e", 0, 0.6015, 0.25], ["S", "8f", 0.2213, 0.4114, 0.2407]], "relaxed_in": "r²SCAN", "starting_structure": "a measured one from the Crystallography Open Database"}, "values": {"band_gap_with_spin–orbit_coupling_in_r²SCAN_in_eV": 1.15, "split-off_energy_of_the_valence_edge_in_r²SCAN_in_eV": null, "spin_splitting_at_the_valence_edge_in_r²SCAN_in_meV": 0, "linear_coefficient_of_the_valence_edge's_spin_splitting_in_r²SCAN_in_eV_Å": 0, "share_of_Rashba's_pattern_in_the_valence_edge's_spins_in_r²SCAN_in_%": 0, "share_of_the_valence_edge's_spins_on_one_axis_in_r²SCAN_in_%": null, "overall_share_of_the_valence_edge's_spins_on_one_axis_in_r²SCAN_in_%": null, "split-off_energy_of_the_conduction_edge_in_r²SCAN_in_eV": null, "spin_splitting_at_the_conduction_edge_in_r²SCAN_in_meV": 0, "linear_coefficient_of_the_conduction_edge's_spin_splitting_in_r²SCAN_in_eV_Å": 0, "share_of_Rashba's_pattern_in_the_conduction_edge's_spins_in_r²SCAN_in_%": 0, "share_of_the_conduction_edge's_spins_on_one_axis_in_r²SCAN_in_%": null, "overall_share_of_the_conduction_edge's_spins_on_one_axis_in_r²SCAN_in_%": null, "valley_splitting_of_the_valence_edge_in_r²SCAN_in_meV": 0}, "notes_on_the_results": {"notes": ["Band gap with the coupling: 1.15 eV, direct, at the zone-boundary point k = (0, 1, 0), against 1.20 eV without it. Here k is in the reciprocal axes of the conventional cell.", "Without the coupling, neither edge is a threefold level that lies clear of the other bands, so no split-off energy is given."]}, "run_times": {"this_calculation": ["r²SCAN+SOC single point with band energies (8 atoms, 4×4×4 k-mesh, with a search for the band edges over many further k-points): 20 s on 16 vCPUs (AMD EPYC)."]}}